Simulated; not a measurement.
{"formula": "MgFeO(PO4)", "space_group": "Cc", "property": "band gap", "method": {"name": "HSE06, without phonons or spin–orbit coupling", "program": "dft", "known_error": "In our tests on 44 magnetic insulators of 3d metals, HSE06 missed the measured gap, mostly an edge of absorption, by 0.7 eV on average, and was usually too wide."}, "notes": ["Whether the gap is direct is judged in the zone of the magnetic cell, which is twice as large as the crystal's primitive cell and folds its bands.", "Excitations within a partly filled d shell can absorb light far below this gap.", "The remaining notes are on the crystal's structure and ground state.", "r²SCAN+U can choose the wrong magnetic order, or give one to a crystal that really has none."], "values": {"band_gap_eV": 3.57, "gap_type": "direct", "least_direct_gap_eV": 3.57, "sizes_of_the_largest_moments_within_atomic_spheres_μB": {"Fe": 3.91}}, "structure": {"cell": {"a": 6.859, "b": 8.124, "c": 6.893, "beta": 113.28}, "sites": [["Mg", "4a", 0, 0.1796, 0], ["Fe", "4a", 0.0698, 0.4864, 0.8047], ["P", "4a", 0.0883, 0.1493, 0.5615], ["O", "4a", 0.0236, 0.2422, 0.7218], ["O", "4a", 0.0738, 0.411, 0.0643], ["O", "4a", 0.1851, 0.2727, 0.4552], ["O", "4a", 0.2375, 0.0049, 0.672], ["O", "4a", 0.3972, 0.4419, 0.8966]], "relaxed_in": "r²SCAN+U (U = 2.5 eV on Fe)", "starting_structure": "a calculated one from the Alexandria database"}, "ground_state": {"method": "r²SCAN+U", "program": "dft", "energy_above_hull_meV_per_atom": 67, "band_gap_eV": 2.52, "magnetic_order": "antiferromagnetic"}, "run_times": {"this_property": ["HSE06 single point with band energies (32 atoms, 3×3×3 k-mesh, bands at 10 k-points, spin-polarised): 4.1 min on 16 vCPUs (AMD EPYC)."]}}